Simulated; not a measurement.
{"formula": "Sr2CoN", "space_group": "P4/mmm", "property": "magnetic moments under pressure", "method": {"name": "r²SCAN+rVV10, from cells of slightly less and more volume with the shape and atoms relaxed, at 0 K", "program": "dft", "known_error": "In our tests of r²SCAN on three strongly magnetic metals, the net moment's fall with pressure was within 12% of the measured one in two of them, but three times too small in YFe₂, and in 29 crystals whose d ln m/d ln V was 1 or more, another meta-GGA found no magnetic order in half, and typically differed by a factor of two in the rest."}, "notes": ["The remaining notes are on the crystal's structure and ground state.", "Without a U, r²SCAN+rVV10 may turn an insulating nitride with moments into a metal: in our tests HSE06 opened a gap of over 0.3 eV in 12 of 40 such metals.", "r²SCAN+rVV10 can give a metal moments that are too large, or that the real one lacks, and can choose the wrong order.", "r²SCAN puts the magnetic metals Cr, Fe and Co too low in energy beside many of their compounds, so this crystal's energy above the hull may be too high."], "values": {"log_moment_slope_with_log_volume": 1.48, "hydrostatic_bulk_modulus_GPa": 52.8}, "structure": {"cell": {"a": 5.308, "c": 3.552}, "sites": [["Sr", "2e", 0, 0.5, 0.5], ["Co", "1a", 0, 0, 0], ["N", "1b", 0, 0, 0.5]], "relaxed_in": "r²SCAN+rVV10", "starting_structure": "a calculated one from the Alexandria database"}, "ground_state": {"method": "r²SCAN+rVV10", "program": "dft", "energy_above_hull_meV_per_atom": 103, "magnetic_order": "antiferromagnetic"}, "notes_on_the_results": {"notes": ["With 2% less and more volume (steps of 0.02 in ln V), and the shape and atoms relaxed, in the same magnetic order, the pressure changes by +1.10 and −1.01 GPa, which is a bulk modulus of 52.8 GPa. Each 1% of volume changes a by 0.39% and c by 0.21%.", "The integral of the spin density's size, which is 0.41 μB per atom, changes by −2.98% when squeezed and by +2.95% when stretched, so d ln m/d ln V is 1.48."]}, "run_times": {"this_property": ["r²SCAN+rVV10 relaxation in a fixed cell, 6 runs (8 atoms, 504 k-points, spin-polarised, 1 step): 13 to 20 s each on 16 vCPUs (AMD EPYC), summing to 99 s."]}}